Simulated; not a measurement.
{"material": "amorphous Hf₂Ta₂O₉ on monolayer MoS₂", "family": "amorphous insulators on monolayer channels", "design": {"channel": "MoS2", "host": "Ta", "guest": "Hf", "share": 0.5, "nitrogen": 0}, "what": "one periodic stack of amorphous Hf₂Ta₂O₉ and monolayer MoS₂, with two interfaces", "formula": "Hf16Mo12Ta16H8O76S24", "method": "A stack is periodic, with one perfect trigonal prismatic sheet of 12 formula units between the two faces of a film of the insulator. The film was melted and quenched alone by the learned potential PET-MAD, with every mass set to 25 u, and four hydrogens on each face, which extra anions balance (two H₂O in an oxide). Restraints kept it within 21 Å, the anions apart, and each hydrogen on an anion near its face. That potential, with D3's dispersion, laid the sheet on the film and set the stack's height. Then r²SCAN+rVV10 relaxed its atoms for up to about eight steps at Γ, and r²SCAN at one other k-point lined up the sheet and the film's middle by the potentials at their atoms. The insulator's edges are medians over 6 cells of the glass alone, which PET-MAD quenched and r²SCAN relaxed. They are from PBE0 with 1/ε∞ of exact exchange, in one snapshot of PET-MAD's zero-point and 300 K vibrations. The sheet is cut from the 2H crystal, as r²SCAN+rVV10 relaxes that. Its edges are the free sheet's in HSE06, each moved as spin–orbit coupling moves r²SCAN's. The code is our DFT code, but for the crystal, the spin–orbit shifts and the glass's ε∞, which are VASP's.", "check_against_measurements": {"summary": "This method failed its check, against 20 barriers for holes by photoemission on MoS₂ and WS₂ of one or more layers. A change of insulator was 1.31 eV off (root mean square), where 0.5 was allowed and predicting no change gives 1.28. The values were 1.0 eV off, and the worst, one each of TiO₂ and ZnO, 2.5 eV. Three changes of channel on silica were 0.95 eV off, against 0.57. Six conduction edges by internal photoemission were from 0.4 eV too low to 1.4 eV too high. These figures are from before hydrogen was tethered to the anions in the melt. The channel's gap, which the barrier for electrons subtracts, is unchecked, as are the density, the permittivity and the bonds.", "properties": {}}, "caveats": ["The barriers rest on the dipoles of the film's faces, which the potential and the assumed amount of hydrogen set, and the standard errors leave that out. The potential feels no long-range field, and nothing keeps a film unpolarised. So a stack's barriers are for the film's middle, between faces whose own can differ by 2 eV. An insulator that is grown on a sheet may meet it quite differently, and its screening of the sheet's gap isn't included.", "A stack has a gap if r²SCAN gives it over 0.3 eV at its one k-point. The others are averaged in, and the mean is unsound if they are the majority.", "By our own rule, a cell is partly crystallised if its cations' strongest Bragg peak is over half a perfect crystal's. Glassy ones have 0.15 to 0.4 of it, and some lie between.", "The hybrid's gaps of these glasses can miss those of real films by about 2 eV either way. Silica's is 9.9 eV against a measured 8.9 (Afanas'ev and Stesmans, 2000).", "The quick quench leaves defects in some films, such as molecules of water, or silicon with under four anions."], "against_photoemission": "This very pair wasn't compared. In the check's Hf₀.₆₄Al₀.₃₆O₁.₈₂ on multilayer MoS₂, the barrier for holes is 0.34 eV below one group's measured value. In the check's HfO₂ on multilayer MoS₂, the barrier for holes is 0.19 eV above the median of 2 series of measurements (whose values span 0.2 eV). This design may miss by another amount.", "this_stack": {"electron_barrier_ev": 2.036, "hole_barrier_ev": 1.754, "r2scan_gap_at_one_k_point_ev": 2.129}, "mean_of_all_stacks": {"electron_barrier_ev": 1.535, "hole_barrier_ev": 2.255, "percent_with_a_gap": 100.0}, "partly_crystallised": false, "strongest_bragg_peak_of_the_cations": 0.271, "closest_pair_across_without_hydrogen": {"atoms": "S–O", "angstrom": 3.07}, "hydrogens_on_no_anion": 0, "oxygens_with_two_or_more_hydrogens": 0, "quench_ps": 13.8, "structure_from_learned_potential": {"lattice_angstrom": [[11.0, 0.0, 0.0], [-5.5, 9.526, 0.0], [0.0, 0.0, 24.794]], "sites_fractional": [["Mo", 0.1641, 0.6666, 0.0625], ["S", 0.8299, 0.3343, 0.0004], ["S", 0.832, 0.3346, 0.1256], ["Mo", 0.3305, 0.0008, 0.0631], ["S", 0.9972, 0.6676, 0.0005], ["S", 0.9976, 0.6666, 0.1258], ["Mo", 0.1648, 0.167, 0.0631], ["S", 0.8318, 0.8335, 0.0011], ["S", 0.8311, 0.8337, 0.1266], ["Mo", 0.332, 0.5, 0.0622], ["S", 0.9982, 0.166, 0.0002], ["S", 0.9994, 0.169, 0.1256], ["Mo", 0.498, 0.833, 0.0633], ["S", 0.165, 0.5004, 0.9994], ["S", 0.1653, 0.4993, 0.1241], ["Mo", 0.4981, 0.3343, 0.063], ["S", 0.1631, 0.9995, 0.0011], ["S", 0.1646, 0.001, 0.1263], ["Mo", 0.6646, 0.6669, 0.0635], ["S", 0.3316, 0.3328, 0.0001], ["S", 0.3315, 0.3346, 0.1254], ["Mo", 0.8329, 0.0005, 0.0637], ["S", 0.4993, 0.6678, 0.0003], ["S", 0.4968, 0.6659, 0.1257], ["Mo", 0.6645, 0.1683, 0.0633], ["S", 0.3316, 0.8342, 0.0004], ["S", 0.3314, 0.8342, 0.1253], ["Mo", 0.8309, 0.5007, 0.0632], ["S", 0.4977, 0.1673, 0.0004], ["S", 0.4976, 0.1681, 0.1259], ["Mo", 0.9978, 0.8335, 0.0638], ["S", 0.6648, 0.5011, 0.0005], ["S", 0.6644, 0.5004, 0.1259], ["Mo", 0.9977, 0.3333, 0.0622], ["S", 0.6664, 0.0013, 0.0017], ["S", 0.6649, 0.0013, 0.1259], ["O", 0.611, 0.2109, 0.3813], ["Ta", 0.0205, 0.3637, 0.5887], ["O", 0.0636, 0.1501, 0.4384], ["O", 0.7017, 0.8568, 0.7095], ["O", 0.679, 0.419, 0.4416], ["O", 0.854, 0.4864, 0.7058], ["O", 0.945, 0.3032, 0.5109], ["O", 0.7597, 0.9734, 0.8081], ["O", 0.0255, 0.99, 0.8321], ["O", 0.6046, 0.1529, 0.5081], ["O", 0.8375, 0.36, 0.6144], ["O", 0.0242, 0.7057, 0.3074], ["O", 0.4456, 0.3591, 0.4752], ["O", 0.4661, 0.793, 0.7756], ["O", 0.5102, 0.8158, 0.3837], ["O", 0.1244, 0.5819, 0.7664], ["O", 0.8758, 0.5068, 0.8154], ["O", 0.8239, 0.9114, 0.3621], ["Ta", 0.7676, 0.3968, 0.3693], ["O", 0.8138, 0.1141, 0.4376], ["Hf", 0.7566, 0.1051, 0.5217], ["O", 0.9686, 0.3091, 0.7601], ["Ta", 0.2229, 0.6582, 0.5372], ["Hf", 0.8855, 0.7571, 0.351], ["Hf", 0.1449, 0.4469, 0.7148], ["O", 0.2837, 0.101, 0.4638], ["Hf", 0.2253, 0.7268, 0.3081], ["O", 0.9287, 0.4349, 0.4053], ["Ta", 0.7037, 0.2893, 0.6743], ["Ta", 0.8854, 0.3416, 0.8179], ["O", 0.1283, 0.802, 0.792], ["Hf", 0.7727, 0.0066, 0.6489], ["Ta", 0.9054, 0.2431, 0.2862], ["O", 0.335, 0.2583, 0.3707], ["Ta", 0.4288, 0.3305, 0.7422], ["O", 0.1666, 0.7996, 0.5068], ["O", 0.2816, 0.5882, 0.3316], ["O", 0.3911, 0.9762, 0.7875], ["O", 0.7505, 0.5492, 0.3478], ["O", 0.7513, 0.5587, 0.6213], ["Hf", 0.507, 0.2005, 0.4556], ["O", 0.9419, 0.0767, 0.698], ["Ta", 0.9632, 0.6479, 0.7578], ["O", 0.0796, 0.7259, 0.6932], ["O", 0.8637, 0.7454, 0.7586], ["O", 0.9702, 0.332, 0.8828], ["O", 0.7156, 0.0645, 0.3137], ["O", 0.1732, 0.6456, 0.2334], ["Ta", 0.4462, 0.9891, 0.6124], ["Hf", 0.518, 0.6833, 0.7219], ["O", 0.0099, 0.9346, 0.5013], ["O", 0.119, 0.0331, 0.7384], ["O", 0.5288, 0.6195, 0.6434], ["O", 0.889, 0.1537, 0.5904], ["O", 0.7493, 0.9257, 0.5047], ["O", 0.4207, 0.9999, 0.4221], ["O", 0.4928, 0.5748, 0.4101], ["O", 0.2621, 0.0003, 0.889], ["O", 0.0272, 0.3729, 0.2368], ["O", 0.202, 0.4765, 0.5543], ["Hf", 0.9547, 0.5918, 0.6325], ["Ta", 0.6191, 0.5549, 0.4539], ["Hf", 0.21, 0.8912, 0.4353], ["O", 0.7852, 0.7228, 0.4313], ["O", 0.0268, 0.556, 0.559], ["O", 0.324, 0.6337, 0.7011], ["O", 0.3283, 0.6804, 0.4747], ["O", 0.2404, 0.3332, 0.7332], ["O", 0.5901, 0.3157, 0.7268], ["Ta", 0.3553, 0.638, 0.4019], ["O", 0.0065, 0.777, 0.5959], ["O", 0.5181, 0.9399, 0.8871], ["O", 0.3635, 0.2226, 0.8024], ["O", 0.0784, 0.5033, 0.6491], ["O", 0.218, 0.4207, 0.4282], ["Hf", 0.5825, 0.985, 0.8135], ["O", 0.346, 0.2232, 0.6769], ["Ta", 0.1163, 0.9358, 0.5594], ["O", 0.7029, 0.2006, 0.8185], ["O", 0.3833, 0.919, 0.3044], ["O", 0.3157, 0.0123, 0.5711], ["Hf", 0.2846, 0.7854, 0.7437], ["O", 0.3441, 0.7843, 0.5856], ["O", 0.6183, 0.6113, 0.5248], ["Hf", 0.8909, 0.9426, 0.7634], ["O", 0.7191, 0.1375, 0.6947], ["O", 0.519, 0.5251, 0.7575], ["Ta", 0.2695, 0.2679, 0.4335], ["O", 0.6177, 0.9894, 0.5934], ["Ta", 0.1499, 0.1601, 0.6786], ["O", 0.0026, 0.2694, 0.347], ["O", 0.5918, 0.8136, 0.2564], ["O", 0.9023, 0.0808, 0.2498], ["O", 0.8044, 0.3411, 0.3014], ["O", 0.0555, 0.8828, 0.3921], ["Hf", 0.8798, 0.9539, 0.4468], ["O", 0.221, 0.7372, 0.3918], ["Hf", 0.5337, 0.996, 0.3572], ["O", 0.3835, 0.9183, 0.6795], ["O", 0.8412, 0.7983, 0.2758], ["Hf", 0.2298, 0.0119, 0.8124], ["O", 0.1141, 0.064, 0.6108], ["Ta", 0.6755, 0.6643, 0.5982], ["Hf", 0.9955, 0.2999, 0.4312], ["O", 0.7911, 0.8523, 0.6088], ["O", 0.1137, 0.3054, 0.6447], ["Ta", 0.7727, 0.9212, 0.288], ["O", 0.5519, 0.189, 0.6274], ["H", 0.2025, 0.6904, 0.1988], ["H", 0.5572, 0.7254, 0.2379], ["H", 0.9853, 0.6735, 0.2718], ["H", 0.0865, 0.4767, 0.2314], ["H", 0.5737, 0.9416, 0.9173], ["H", 0.988, 0.9768, 0.868], ["H", 0.3357, 0.982, 0.9], ["H", 0.0645, 0.376, 0.8962]]}, "structure_after_r2scan": {"lattice_angstrom": [[11.0, 0.0, 0.0], [-5.5, 9.526, 0.0], [0.0, 0.0, 24.794]], "sites_fractional": [["Mo", 0.1609, 0.6553, 0.064], ["S", 0.8265, 0.3218, 0.0011], ["S", 0.8278, 0.3221, 0.1272], ["Mo", 0.3274, 0.989, 0.0645], ["S", 0.9942, 0.656, 0.0013], ["S", 0.9942, 0.655, 0.1272], ["Mo", 0.1612, 0.1556, 0.0645], ["S", 0.8284, 0.8226, 0.0016], ["S", 0.8278, 0.8225, 0.1279], ["Mo", 0.3282, 0.4887, 0.0637], ["S", 0.9948, 0.155, 0.0011], ["S", 0.9953, 0.1568, 0.1273], ["Mo", 0.4943, 0.8218, 0.0647], ["S", 0.1609, 0.4885, 0.0008], ["S", 0.1612, 0.4875, 0.1262], ["Mo", 0.4945, 0.3221, 0.0642], ["S", 0.1602, 0.9885, 0.0019], ["S", 0.1611, 0.9893, 0.1278], ["Mo", 0.6614, 0.6558, 0.0645], ["S", 0.3278, 0.3214, 0.001], ["S", 0.3282, 0.3227, 0.1271], ["Mo", 0.829, 0.9893, 0.0647], ["S", 0.4954, 0.6564, 0.0013], ["S", 0.4939, 0.6546, 0.1274], ["Mo", 0.6607, 0.1558, 0.0645], ["S", 0.3279, 0.8226, 0.0014], ["S", 0.3275, 0.8218, 0.1273], ["Mo", 0.8276, 0.4887, 0.0643], ["S", 0.494, 0.155, 0.0012], ["S", 0.4943, 0.1558, 0.1275], ["Mo", 0.9944, 0.8223, 0.0648], ["S", 0.6612, 0.4892, 0.0013], ["S", 0.6611, 0.4887, 0.1273], ["Mo", 0.9938, 0.3216, 0.0638], ["S", 0.6621, 0.9889, 0.0025], ["S", 0.6616, 0.9893, 0.1276], ["O", 0.6053, 0.2042, 0.3846], ["Ta", 0.0257, 0.3713, 0.5863], ["O", 0.0634, 0.1504, 0.4433], ["O", 0.7133, 0.8676, 0.7091], ["O", 0.6739, 0.411, 0.4455], ["O", 0.8662, 0.4984, 0.7039], ["O", 0.9425, 0.3067, 0.5089], ["O", 0.7733, 0.9876, 0.8063], ["O", 0.0397, 0.0034, 0.8299], ["O", 0.5955, 0.1355, 0.5049], ["O", 0.8459, 0.3706, 0.6123], ["O", 0.0057, 0.7092, 0.3038], ["O", 0.4438, 0.365, 0.483], ["O", 0.4785, 0.8036, 0.7747], ["O", 0.4985, 0.8174, 0.3856], ["O", 0.134, 0.5909, 0.7649], ["O", 0.889, 0.5181, 0.8145], ["O", 0.7932, 0.8974, 0.3617], ["Ta", 0.7589, 0.3894, 0.3704], ["O", 0.8149, 0.113, 0.4363], ["Hf", 0.7604, 0.104, 0.5199], ["O", 0.9785, 0.3187, 0.7586], ["Ta", 0.2273, 0.6674, 0.5344], ["Hf", 0.8643, 0.7504, 0.3476], ["Hf", 0.1526, 0.4551, 0.7124], ["O", 0.2733, 0.102, 0.4796], ["Hf", 0.2036, 0.7241, 0.3131], ["O", 0.923, 0.4309, 0.4047], ["Ta", 0.7131, 0.2993, 0.672], ["Ta", 0.8952, 0.3508, 0.8166], ["O", 0.1407, 0.8126, 0.7906], ["Hf", 0.7842, 0.0169, 0.6487], ["Ta", 0.8928, 0.2367, 0.2859], ["O", 0.3505, 0.2405, 0.3861], ["Ta", 0.4372, 0.3408, 0.7402], ["O", 0.1792, 0.8082, 0.5059], ["O", 0.2676, 0.5889, 0.3367], ["O", 0.4031, 0.9875, 0.785], ["O", 0.7364, 0.5404, 0.3507], ["O", 0.7662, 0.5733, 0.6193], ["Hf", 0.495, 0.1939, 0.4572], ["O", 0.9541, 0.0877, 0.6964], ["Ta", 0.9749, 0.6574, 0.7569], ["O", 0.0936, 0.736, 0.6921], ["O", 0.8767, 0.757, 0.7577], ["O", 0.975, 0.3368, 0.8821], ["O", 0.6962, 0.0612, 0.3143], ["O", 0.1561, 0.6301, 0.2382], ["Ta", 0.458, 0.9929, 0.6108], ["Hf", 0.5284, 0.693, 0.721], ["O", 0.0151, 0.9151, 0.4935], ["O", 0.1309, 0.0423, 0.7349], ["O", 0.5427, 0.6304, 0.6432], ["O", 0.8957, 0.1615, 0.5887], ["O", 0.7646, 0.929, 0.5052], ["O", 0.3891, 0.0032, 0.4182], ["O", 0.4962, 0.5688, 0.4077], ["O", 0.2749, 0.01, 0.887], ["O", 0.0178, 0.3722, 0.2393], ["O", 0.2029, 0.4798, 0.5499], ["Hf", 0.9683, 0.6062, 0.631], ["Ta", 0.6211, 0.5506, 0.4556], ["Hf", 0.1787, 0.8948, 0.4352], ["O", 0.7809, 0.7175, 0.4315], ["O", 0.0326, 0.5653, 0.5571], ["O", 0.3337, 0.6407, 0.7007], ["O", 0.3218, 0.6774, 0.4698], ["O", 0.2488, 0.3407, 0.7301], ["O", 0.6002, 0.3303, 0.7233], ["Ta", 0.3614, 0.6289, 0.4018], ["O", 0.0283, 0.7958, 0.5956], ["O", 0.5307, 0.9538, 0.8852], ["O", 0.3757, 0.2336, 0.8006], ["O", 0.0878, 0.5123, 0.6468], ["O", 0.2184, 0.4166, 0.4278], ["Hf", 0.5954, 0.997, 0.8116], ["O", 0.3563, 0.2329, 0.6743], ["Ta", 0.1309, 0.9518, 0.5557], ["O", 0.7119, 0.2123, 0.816], ["O", 0.3658, 0.9108, 0.3042], ["O", 0.3234, 0.0156, 0.5733], ["Hf", 0.2956, 0.7939, 0.7427], ["O", 0.3555, 0.79, 0.5822], ["O", 0.626, 0.6192, 0.5246], ["Hf", 0.904, 0.9542, 0.7618], ["O", 0.7301, 0.149, 0.6936], ["O", 0.5252, 0.5347, 0.7574], ["Ta", 0.2693, 0.2677, 0.4424], ["O", 0.6288, 0.9916, 0.5921], ["Ta", 0.1609, 0.1702, 0.6754], ["O", 0.9914, 0.2586, 0.3464], ["O", 0.5618, 0.8072, 0.2576], ["O", 0.878, 0.0705, 0.2497], ["O", 0.7945, 0.3382, 0.3023], ["O", 0.029, 0.8975, 0.388], ["Hf", 0.8831, 0.9519, 0.4429], ["O", 0.1795, 0.7426, 0.392], ["Hf", 0.513, 0.9925, 0.3578], ["O", 0.4003, 0.9237, 0.6781], ["O", 0.8088, 0.7862, 0.2746], ["Hf", 0.2433, 0.0225, 0.8104], ["O", 0.1241, 0.0809, 0.6051], ["Ta", 0.6887, 0.6779, 0.5972], ["Hf", 0.993, 0.2984, 0.43], ["O", 0.8072, 0.8647, 0.6092], ["O", 0.1214, 0.3146, 0.6423], ["Ta", 0.7441, 0.9123, 0.2881], ["O", 0.5633, 0.1946, 0.6248], ["H", 0.2086, 0.6709, 0.2058], ["H", 0.5082, 0.7084, 0.2487], ["H", 0.9703, 0.6732, 0.2682], ["H", 0.0781, 0.4793, 0.2374], ["H", 0.5822, 0.9623, 0.9178], ["H", 0.0033, 0.9901, 0.866], ["H", 0.349, 0.9916, 0.8977], ["H", 0.0696, 0.3761, 0.8951]]}, "definitions": "The barrier for holes is the channel's valence edge less the insulator's, and that for electrons is the insulator's conduction edge less the channel's. By our own rule, the glass's valence edge passes over one filled level for every 20 anions, which in oxides usually puts it 0.2 to 0.7 eV under the highest, and with nitrogen can put it further. Its conduction edge passes over up to as many empty levels that are spread over fewer than ten atoms.", "run_times": ["r²SCAN and HSE06 on the channel in our DFT code, 2 runs (3 to 12 atoms): 8 to 30 s each on 16 vCPUs (AMD EPYC, Intel Xeon).", "melt, quench and vibrations of the glass with PET-MAD, 6 runs (104 atoms): 1,534 to 1,599 s each on 4 vCPUs (AMD EPYC).", "r²SCAN relaxation of the glass in our DFT code, 6 runs (104 atoms): 231 to 659 s each on 16 vCPUs (AMD EPYC, Intel Xeon).", "levels of the glass in our DFT code, once with HSE06 and twice with dielectric-dependent PBE0, 6 runs (104 atoms): 315 to 992 s each on 16 vCPUs (AMD EPYC, Intel Xeon).", "melt and quench of the film with PET-MAD, 16 runs (116 atoms): 1,601 to 2,113 s each on 4 vCPUs (AMD EPYC).", "relaxation of the sheet on the film with PET-MAD and D3, 16 runs (152 atoms): 332 to 629 s each on 4 vCPUs (AMD EPYC).", "r²SCAN+rVV10 relaxation of the stack in our DFT code, 16 runs (152 atoms): 73 to 117 s each on 16 vCPUs (AMD EPYC)."]}